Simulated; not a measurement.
{"material": "amorphous B₁O₀.₃₃N₀.₇₈ on 4H-SiC", "family": "amorphous insulators on GaN and silicon carbide", "design": {"channel": "4H-SiC", "host": "B", "guest": null, "share": 0.4, "nitrogen": 0.7}, "what": "one periodic stack of amorphous B₁O₀.₃₃N₀.₇₈ and 4H-SiC(0001), with two interfaces", "formula": "B68C120H24N60O24Si120", "method": "Quenched from the melt with the learned potential PET-MAD, and partly relaxed in r²SCAN with the channel's inner planes held. The barriers use this stack's line-up, HSE06 edges for the channel, and dielectric-dependent PBE0 edges for the vibrating glass. The channel is two mirrored halves, whose backs are capped with hydrogen and face each other across a gap.", "check_against_measurements": {"summary": "Barriers for holes were compared with 18 photoemission values from three groups, mostly of simple oxides on GaN. A change of insulator within one group's values was 0.63 eV off, against 1.03 eV for predicting no change, but among the metal oxides alone it was hardly better than predicting no change. Barriers for electrons failed the same check (1.6 eV off, no better than no change), and oxynitrides, the interface's own dipole and the other properties are unchecked.", "properties": {"barrier for holes": {"bar": "missed, with an error in a change of 0.63 eV, where 0.5 was allowed and predicting no change gives 1.03", "least_change_taken_as_resolved": "0.65 eV"}}, "failed": {"barrier for electrons": "an error in a change of 1.63 eV, against a bar of 0.50 and 1.60 for predicting no change"}}, "known_limit": "Against 12 measured cases on GaN and SiC, ten of this method's conduction edges were within about 0.8 eV, as often high as low. MgO's was about 3 eV too low, and that of an oxide of Al and Ti 1.5 eV too high. So a change in the barrier for electrons between insulators was no better than predicting none.", "caveats": ["By our own rule, a cell is partly crystallised if its cations' strongest Bragg peak is over half a perfect crystal's. Glassy ones have 0.15 to 0.4 of it, and some lie between.", "The hybrid's gaps of these glasses can miss those of real films by about 2 eV either way. Silica's is 9.9 eV against a measured 8.9 (Afanas'ev and Stesmans, 2000), and MgO's barriers on GaN are 2.3 eV for holes and 0.1 for electrons, against a measured 1.2 and 2.8 (Supardan and colleagues, 2019)."], "quench_ps": 13.8, "partly_crystallised": false, "strongest_bragg_peak_of_the_cations": 0.184, "barriers_ev": {"electrons": 3.142, "holes": -0.106}, "r2scan_gap_at_one_k_point_ev": 0.043, "largest_force_left_ev_angstrom": 0.895, "structure_from_learned_potential": {"lattice_angstrom": [[9.228, 5.328, 0.0], [-9.228, 5.328, 0.0], [0.0, 0.0, 45.467]], "sites_fractional": [["Si", 0.9974, 0.4939, 0.6061], ["Si", 0.1716, 0.8429, 0.605], ["Si", 0.0001, 0.0018, 0.5952], ["Si", 0.1592, 0.3278, 0.6012], ["Si", 0.3347, 0.6597, 0.6031], ["Si", 0.323, 0.1655, 0.6026], ["Si", 0.4952, 0.4979, 0.5992], ["Si", 0.6613, 0.8354, 0.6006], ["Si", 0.5013, 0.9985, 0.6018], ["Si", 0.6581, 0.3393, 0.6029], ["Si", 0.8285, 0.6783, 0.6056], ["Si", 0.8337, 0.1721, 0.5962], ["C", 0.1662, 0.6676, 0.593], ["C", 0.3357, 0.0042, 0.5897], ["C", 0.164, 0.1677, 0.5863], ["C", 0.327, 0.4953, 0.5877], ["C", 0.4947, 0.8308, 0.5878], ["C", 0.4926, 0.33, 0.5875], ["C", 0.6643, 0.6696, 0.5883], ["C", 0.8325, 0.0029, 0.5883], ["C", 0.6656, 0.1719, 0.5897], ["C", 0.8322, 0.5055, 0.5927], ["C", 0.0006, 0.8342, 0.5898], ["C", 0.9994, 0.3365, 0.5872], ["Si", 0.1665, 0.667, 0.5488], ["Si", 0.3339, 0.0006, 0.5476], ["Si", 0.1672, 0.1674, 0.5455], ["Si", 0.332, 0.4994, 0.5466], ["Si", 0.4978, 0.8316, 0.5467], ["Si", 0.4985, 0.3322, 0.5466], ["Si", 0.6664, 0.6668, 0.547], ["Si", 0.8334, 0.0005, 0.5456], ["Si", 0.6662, 0.1682, 0.5467], ["Si", 0.8335, 0.5018, 0.5488], ["Si", 0.0002, 0.8325, 0.547], ["Si", 0.0004, 0.3348, 0.5461], ["C", 0.1667, 0.5, 0.5336], ["C", 0.3333, 0.8333, 0.5336], ["C", 0.1667, 1.0, 0.5336], ["C", 0.3333, 0.3333, 0.5336], ["C", 0.5, 0.6667, 0.5336], ["C", 0.5, 0.1667, 0.5336], ["C", 0.6667, 0.5, 0.5336], ["C", 0.8333, 0.8333, 0.5336], ["C", 0.6667, 1.0, 0.5336], ["C", 0.8333, 0.3333, 0.5336], ["C", 0.0, 0.6667, 0.5336], ["C", 0.0, 0.1667, 0.5336], ["Si", 0.1667, 0.5, 0.492], ["Si", 0.3333, 0.8333, 0.492], ["Si", 0.1667, 1.0, 0.492], ["Si", 0.3333, 0.3333, 0.492], ["Si", 0.5, 0.6667, 0.492], ["Si", 0.5, 0.1667, 0.492], ["Si", 0.6667, 0.5, 0.492], ["Si", 0.8333, 0.8333, 0.492], ["Si", 0.6667, 1.0, 0.492], ["Si", 0.8333, 0.3333, 0.492], ["Si", 0.0, 0.6667, 0.492], ["Si", 0.0, 0.1667, 0.492], ["C", 0.1667, 0.6667, 0.4781], ["C", 0.3333, 0.0, 0.4781], ["C", 0.1667, 0.1667, 0.4781], ["C", 0.3333, 0.5, 0.4781], ["C", 0.5, 0.8333, 0.4781], ["C", 0.5, 0.3333, 0.4781], ["C", 0.6667, 0.6667, 0.4781], ["C", 0.8333, 0.0, 0.4781], ["C", 0.6667, 0.1667, 0.4781], ["C", 0.8333, 0.5, 0.4781], ["C", 0.0, 0.8333, 0.4781], ["C", 0.0, 0.3333, 0.4781], ["Si", 0.1667, 0.6667, 0.4366], ["Si", 0.3333, 0.0, 0.4366], ["Si", 0.1667, 0.1667, 0.4366], ["Si", 0.3333, 0.5, 0.4366], ["Si", 0.5, 0.8333, 0.4366], ["Si", 0.5, 0.3333, 0.4366], ["Si", 0.6667, 0.6667, 0.4366], ["Si", 0.8333, 0.0, 0.4366], ["Si", 0.6667, 0.1667, 0.4366], ["Si", 0.8333, 0.5, 0.4366], ["Si", 0.0, 0.8333, 0.4366], ["Si", 0.0, 0.3333, 0.4366], ["C", 1.0, 0.5, 0.4229], ["C", 0.1667, 0.8333, 0.4229], ["C", 0.0, 0.0, 0.4229], ["C", 0.1667, 0.3333, 0.4229], ["C", 0.3333, 0.6667, 0.4229], ["C", 0.3333, 0.1667, 0.4229], ["C", 0.5, 0.5, 0.4229], ["C", 0.6667, 0.8333, 0.4229], ["C", 0.5, 1.0, 0.4229], ["C", 0.6667, 0.3333, 0.4229], ["C", 0.8333, 0.6667, 0.4229], ["C", 0.8333, 0.1667, 0.4229], ["Si", 1.0, 0.5, 0.3812], ["Si", 0.1667, 0.8333, 0.3812], ["Si", 0.0, 0.0, 0.3812], ["Si", 0.1667, 0.3333, 0.3812], ["Si", 0.3333, 0.6667, 0.3812], ["Si", 0.3333, 0.1667, 0.3812], ["Si", 0.5, 0.5, 0.3812], ["Si", 0.6667, 0.8333, 0.3812], ["Si", 0.5, 1.0, 0.3812], ["Si", 0.6667, 0.3333, 0.3812], ["Si", 0.8333, 0.6667, 0.3812], ["Si", 0.8333, 0.1667, 0.3812], ["C", 0.1667, 0.6667, 0.3673], ["C", 0.3333, 0.0, 0.3673], ["C", 0.1667, 0.1667, 0.3673], ["C", 0.3333, 0.5, 0.3673], ["C", 0.5, 0.8333, 0.3673], ["C", 0.5, 0.3333, 0.3673], ["C", 0.6667, 0.6667, 0.3673], ["C", 0.8333, 0.0, 0.3673], ["C", 0.6667, 0.1667, 0.3673], ["C", 0.8333, 0.5, 0.3673], ["C", 0.0, 0.8333, 0.3673], ["C", 0.0, 0.3333, 0.3673], ["H", 0.1667, 0.6667, 0.3438], ["H", 0.3333, 0.0, 0.3438], ["H", 0.1667, 0.1667, 0.3438], ["H", 0.3333, 0.5, 0.3438], ["H", 0.5, 0.8333, 0.3438], ["H", 0.5, 0.3333, 0.3438], ["H", 0.6667, 0.6667, 0.3438], ["H", 0.8333, 0.0, 0.3438], ["H", 0.6667, 0.1667, 0.3438], ["H", 0.8333, 0.5, 0.3438], ["H", 0.0, 0.8333, 0.3438], ["H", 0.0, 0.3333, 0.3438], ["Si", 0.0073, 0.5088, 0.9975], ["Si", 0.1707, 0.8326, 0.0012], ["Si", 0.9941, 0.9993, 0.9983], ["Si", 0.1661, 0.3331, 0.0024], ["Si", 0.3288, 0.6631, 0.0024], ["Si", 0.332, 0.155, 0.9967], ["Si", 0.4966, 0.5091, 0.998], ["Si", 0.6693, 0.8296, 0.0026], ["Si", 0.5036, 0.9984, 0.0015], ["Si", 0.6621, 0.3276, 0.9986], ["Si", 0.8276, 0.6579, 0.998], ["Si", 0.8306, 0.163, 0.0009], ["C", 0.166, 0.6665, 0.0156], ["C", 0.3357, 0.9989, 0.015], ["C", 0.1664, 0.1624, 0.0115], ["C", 0.3309, 0.4983, 0.0156], ["C", 0.4995, 0.8299, 0.0138], ["C", 0.4951, 0.3333, 0.0105], ["C", 0.6661, 0.6619, 0.0146], ["C", 0.833, 0.9987, 0.0151], ["C", 0.667, 0.1665, 0.0149], ["C", 0.8329, 0.4946, 0.0118], ["C", 0.9977, 0.8317, 0.0116], ["C", 0.999, 0.335, 0.0128], ["Si", 0.1661, 0.6663, 0.0561], ["Si", 0.3338, 0.0005, 0.0557], ["Si", 0.1673, 0.1654, 0.0546], ["Si", 0.3334, 0.4997, 0.0562], ["Si", 0.4996, 0.833, 0.0557], ["Si", 0.4986, 0.3333, 0.0539], ["Si", 0.6666, 0.6649, 0.0555], ["Si", 0.8337, 0.9997, 0.0559], ["Si", 0.6669, 0.1672, 0.0557], ["Si", 0.8334, 0.4987, 0.0543], ["Si", 0.9989, 0.8331, 0.0543], ["Si", 0.9996, 0.3346, 0.055], ["C", 0.1667, 0.5, 0.0691], ["C", 0.3333, 0.8333, 0.0691], ["C", 0.1667, 1.0, 0.0691], ["C", 0.3333, 0.3333, 0.0691], ["C", 0.5, 0.6667, 0.0691], ["C", 0.5, 0.1667, 0.0691], ["C", 0.6667, 0.5, 0.0691], ["C", 0.8333, 0.8333, 0.0691], ["C", 0.6667, 1.0, 0.0691], ["C", 0.8333, 0.3333, 0.0691], ["C", 0.0, 0.6667, 0.0691], ["C", 0.0, 0.1667, 0.0691], ["Si", 0.1667, 0.5, 0.1108], ["Si", 0.3333, 0.8333, 0.1108], ["Si", 0.1667, 1.0, 0.1108], ["Si", 0.3333, 0.3333, 0.1108], ["Si", 0.5, 0.6667, 0.1108], ["Si", 0.5, 0.1667, 0.1108], ["Si", 0.6667, 0.5, 0.1108], ["Si", 0.8333, 0.8333, 0.1108], ["Si", 0.6667, 1.0, 0.1108], ["Si", 0.8333, 0.3333, 0.1108], ["Si", 0.0, 0.6667, 0.1108], ["Si", 0.0, 0.1667, 0.1108], ["C", 0.1667, 0.6667, 0.1246], ["C", 0.3333, 0.0, 0.1246], ["C", 0.1667, 0.1667, 0.1246], ["C", 0.3333, 0.5, 0.1246], ["C", 0.5, 0.8333, 0.1246], ["C", 0.5, 0.3333, 0.1246], ["C", 0.6667, 0.6667, 0.1246], ["C", 0.8333, 0.0, 0.1246], ["C", 0.6667, 0.1667, 0.1246], ["C", 0.8333, 0.5, 0.1246], ["C", 0.0, 0.8333, 0.1246], ["C", 0.0, 0.3333, 0.1246], ["Si", 0.1667, 0.6667, 0.1661], ["Si", 0.3333, 0.0, 0.1661], ["Si", 0.1667, 0.1667, 0.1661], ["Si", 0.3333, 0.5, 0.1661], ["Si", 0.5, 0.8333, 0.1661], ["Si", 0.5, 0.3333, 0.1661], ["Si", 0.6667, 0.6667, 0.1661], ["Si", 0.8333, 0.0, 0.1661], ["Si", 0.6667, 0.1667, 0.1661], ["Si", 0.8333, 0.5, 0.1661], ["Si", 0.0, 0.8333, 0.1661], ["Si", 0.0, 0.3333, 0.1661], ["C", 1.0, 0.5, 0.1799], ["C", 0.1667, 0.8333, 0.1799], ["C", 0.0, 0.0, 0.1799], ["C", 0.1667, 0.3333, 0.1799], ["C", 0.3333, 0.6667, 0.1799], ["C", 0.3333, 0.1667, 0.1799], ["C", 0.5, 0.5, 0.1799], ["C", 0.6667, 0.8333, 0.1799], ["C", 0.5, 1.0, 0.1799], ["C", 0.6667, 0.3333, 0.1799], ["C", 0.8333, 0.6667, 0.1799], ["C", 0.8333, 0.1667, 0.1799], ["Si", 1.0, 0.5, 0.2215], ["Si", 0.1667, 0.8333, 0.2215], ["Si", 0.0, 0.0, 0.2215], ["Si", 0.1667, 0.3333, 0.2215], ["Si", 0.3333, 0.6667, 0.2215], ["Si", 0.3333, 0.1667, 0.2215], ["Si", 0.5, 0.5, 0.2215], ["Si", 0.6667, 0.8333, 0.2215], ["Si", 0.5, 1.0, 0.2215], ["Si", 0.6667, 0.3333, 0.2215], ["Si", 0.8333, 0.6667, 0.2215], ["Si", 0.8333, 0.1667, 0.2215], ["C", 0.1667, 0.6667, 0.2354], ["C", 0.3333, 0.0, 0.2354], ["C", 0.1667, 0.1667, 0.2354], ["C", 0.3333, 0.5, 0.2354], ["C", 0.5, 0.8333, 0.2354], ["C", 0.5, 0.3333, 0.2354], ["C", 0.6667, 0.6667, 0.2354], ["C", 0.8333, 0.0, 0.2354], ["C", 0.6667, 0.1667, 0.2354], ["C", 0.8333, 0.5, 0.2354], ["C", 0.0, 0.8333, 0.2354], ["C", 0.0, 0.3333, 0.2354], ["H", 0.1667, 0.6667, 0.2589], ["H", 0.3333, 0.0, 0.2589], ["H", 0.1667, 0.1667, 0.2589], ["H", 0.3333, 0.5, 0.2589], ["H", 0.5, 0.8333, 0.2589], ["H", 0.5, 0.3333, 0.2589], ["H", 0.6667, 0.6667, 0.2589], ["H", 0.8333, 0.0, 0.2589], ["H", 0.6667, 0.1667, 0.2589], ["H", 0.8333, 0.5, 0.2589], ["H", 0.0, 0.8333, 0.2589], ["H", 0.0, 0.3333, 0.2589], ["N", 0.5496, 0.3835, 0.8807], ["B", 0.7303, 0.3972, 0.8292], ["B", 0.6201, 0.2641, 0.7145], ["N", 0.3046, 0.9119, 0.9166], ["B", 0.5038, 0.6294, 0.7346], ["B", 0.4108, 0.6433, 0.8299], ["B", 0.2335, 0.9588, 0.8187], ["N", 0.8002, 0.501, 0.8116], ["N", 0.5772, 0.5577, 0.7205], ["N", 0.5922, 0.9354, 0.6834], ["B", 0.4233, 0.9116, 0.8321], ["N", 0.5881, 0.0107, 0.7356], ["O", 0.1406, 0.7427, 0.7732], ["N", 0.2685, 0.1459, 0.6397], ["B", 0.7846, 0.7347, 0.7634], ["B", 0.5673, 0.5238, 0.8781], ["O", 0.5283, 0.9939, 0.637], ["N", 0.8948, 0.4416, 0.6925], ["N", 0.3392, 0.7117, 0.8957], ["N", 0.2537, 0.3336, 0.7869], ["B", 0.6061, 0.8231, 0.6977], ["O", 0.8262, 0.1464, 0.9658], ["B", 0.3146, 0.6244, 0.7611], ["N", 0.2674, 0.1074, 0.7439], ["B", 0.281, 0.9524, 0.9464], ["B", 0.33, 0.0838, 0.7164], ["B", 0.3684, 0.994, 0.8893], ["B", 0.4464, 0.6655, 0.9011], ["B", 0.407, 0.5349, 0.6534], ["N", 0.6838, 0.7607, 0.6845], ["N", 0.9286, 0.4931, 0.7659], ["N", 0.8023, 0.628, 0.9616], ["N", 0.666, 0.8595, 0.6377], ["O", 0.2905, 0.1066, 0.8221], ["B", 0.2182, 0.1524, 0.8404], ["N", 0.6431, 0.266, 0.8438], ["B", 0.5428, 0.3998, 0.6513], ["N", 0.1929, 0.8824, 0.6425], ["N", 0.3583, 0.913, 0.8634], ["B", 0.8643, 0.1753, 0.7972], ["N", 0.5305, 0.767, 0.7248], ["N", 0.9178, 0.1565, 0.8703], ["B", 0.8921, 0.0987, 0.9452], ["O", 0.6976, 0.8542, 0.8765], ["B", 0.0284, 0.9158, 0.8462], ["N", 0.6825, 0.1984, 0.6962], ["B", 0.422, 0.2678, 0.8947], ["N", 0.2233, 0.718, 0.6785], ["B", 0.379, 0.4175, 0.7677], ["N", 0.7972, 0.0476, 0.7687], ["O", 0.6721, 0.8192, 0.9671], ["B", 0.8923, 0.922, 0.7235], ["N", 0.3264, 0.9099, 0.8065], ["N", 0.476, 0.1796, 0.7246], ["B", 0.8127, 0.5007, 0.7061], ["O", 0.7597, 0.2139, 0.8055], ["N", 0.4751, 0.5571, 0.9617], ["B", 0.724, 0.0962, 0.7492], ["B", 0.722, 0.7816, 0.6546], ["B", 0.8704, 0.6709, 0.6648], ["N", 0.063, 0.0913, 0.6752], ["O", 0.1688, 0.5451, 0.7583], ["N", 0.9761, 0.0187, 0.9604], ["O", 0.0468, 0.5525, 0.9623], ["N", 0.0035, 0.222, 0.9257], ["B", 0.7591, 0.7771, 0.8659], ["B", 0.0191, 0.3172, 0.6539], ["O", 0.5207, 0.0237, 0.9653], ["N", 0.1969, 0.8249, 0.9644], ["B", 0.9565, 0.1229, 0.6892], ["O", 0.3928, 0.5097, 0.6833], ["N", 0.7431, 0.5852, 0.7653], ["B", 0.5586, 0.262, 0.8686], ["N", 0.8099, 0.7232, 0.6422], ["B", 0.1334, 0.7499, 0.6607], ["B", 0.2868, 0.8197, 0.7818], ["B", 0.8233, 0.5284, 0.7815], ["O", 0.6217, 0.2813, 0.9633], ["B", 0.0777, 0.5998, 0.766], ["B", 0.3214, 0.5167, 0.9533], ["B", 0.6919, 0.8797, 0.907], ["B", 0.8217, 0.9598, 0.791], ["N", 0.3987, 0.5533, 0.756], ["N", 0.252, 0.0274, 0.6892], ["B", 0.1091, 0.272, 0.7758], ["N", 0.994, 0.4304, 0.6419], ["N", 0.4117, 0.5307, 0.8202], ["B", 0.2913, 0.6736, 0.6623], ["B", 0.1292, 0.3378, 0.9357], ["B", 0.6134, 0.0478, 0.7038], ["B", 0.4974, 0.8563, 0.7437], ["B", 0.4137, 0.2271, 0.7475], ["B", 0.8465, 0.2845, 0.6991], ["O", 0.6944, 0.6309, 0.8673], ["B", 0.8777, 0.7144, 0.9405], ["O", 0.1886, 0.3648, 0.9662], ["O", 0.6248, 0.3485, 0.6382], ["N", 0.0647, 0.1701, 0.7518], ["O", 0.3049, 0.6412, 0.9656], ["N", 0.8695, 0.0377, 0.7135], ["B", 0.7256, 0.6849, 0.7075], ["N", 0.4789, 0.3695, 0.7585], ["N", 0.9957, 0.3037, 0.7858], ["B", 0.3032, 0.3859, 0.8166], ["N", 0.4437, 0.1492, 0.887], ["O", 0.5728, 0.0112, 0.8279], ["N", 0.2536, 0.4611, 0.9234], ["N", 0.4006, 0.7565, 0.8395], ["N", 0.9539, 0.8232, 0.9209], ["B", 0.9577, 0.5007, 0.6652], ["B", 0.1771, 0.6826, 0.9512], ["N", 0.6975, 0.4081, 0.7257], ["N", 0.984, 0.6425, 0.6547], ["B", 0.3325, 0.4214, 0.9037], ["N", 0.8612, 0.2437, 0.7376], ["B", 0.2701, 0.7594, 0.9178], ["B", 0.9163, 0.1303, 0.7416], ["N", 0.8739, 0.06, 0.8157], ["B", 0.3559, 0.7797, 0.868], ["B", 0.1255, 0.0821, 0.7423], ["N", 0.3516, 0.1085, 0.9585], ["B", 0.254, 0.0203, 0.6571], ["O", 0.3099, 0.2813, 0.9044], ["O", 0.819, 0.8324, 0.7871], ["B", 0.8934, 0.0937, 0.8452], ["O", 0.5244, 0.3851, 0.6807], ["B", 0.9733, 0.9281, 0.9395], ["N", 0.7876, 0.7853, 0.7343], ["B", 0.5986, 0.9342, 0.6523], ["B", 0.5739, 0.7063, 0.9502], ["N", 0.4462, 0.5393, 0.8879], ["B", 0.1129, 0.0176, 0.6952], ["N", 0.8173, 0.6299, 0.6938], ["N", 0.9421, 0.2422, 0.6798], ["O", 0.1104, 0.0522, 0.8581], ["O", 0.2469, 0.2908, 0.8401], ["B", 0.9134, 0.1376, 0.9007], ["B", 0.9289, 0.3535, 0.7633], ["B", 0.1566, 0.1786, 0.6514], ["N", 0.0411, 0.9574, 0.7223], ["N", 0.3838, 0.782, 0.7649], ["N", 0.4843, 0.4814, 0.6366], ["N", 0.5688, 0.7542, 0.921], ["B", 0.4908, 0.4751, 0.6956], ["O", 0.8859, 0.8406, 0.851], ["N", 0.3521, 0.6262, 0.6413], ["B", 0.5041, 0.1441, 0.96], ["B", 0.6533, 0.1538, 0.8264], ["B", 0.6279, 0.4744, 0.7442], ["N", 0.8049, 0.013, 0.9179], ["N", 0.1215, 0.2828, 0.6383], ["O", 0.092, 0.8667, 0.8266]]}, "structure_after_r2scan": {"lattice_angstrom": [[9.228, 5.328, 0.0], [-9.228, 5.328, 0.0], [0.0, 0.0, 45.467]], "sites_fractional": [["Si", 0.004, 0.495, 0.6048], ["Si", 0.1751, 0.8426, 0.6054], ["Si", 0.0035, 0.0018, 0.5976], ["Si", 0.1641, 0.3275, 0.6003], ["Si", 0.3394, 0.6598, 0.6039], ["Si", 0.3269, 0.1657, 0.6024], ["Si", 0.5006, 0.4987, 0.5998], ["Si", 0.6666, 0.8365, 0.6015], ["Si", 0.5061, 0.9994, 0.6029], ["Si", 0.6613, 0.3375, 0.6028], ["Si", 0.8343, 0.6779, 0.6057], ["Si", 0.8366, 0.1724, 0.5984], ["C", 0.1717, 0.6689, 0.5926], ["C", 0.3396, 0.0039, 0.5898], ["C", 0.1682, 0.1672, 0.5858], ["C", 0.3324, 0.4965, 0.5878], ["C", 0.499, 0.8314, 0.5884], ["C", 0.4964, 0.3308, 0.5874], ["C", 0.6684, 0.6702, 0.5884], ["C", 0.8361, 0.0036, 0.5886], ["C", 0.6666, 0.1716, 0.5894], ["C", 0.8357, 0.5045, 0.5922], ["C", 0.0048, 0.8334, 0.5896], ["C", 0.0036, 0.3362, 0.5864], ["Si", 0.1678, 0.6673, 0.5489], ["Si", 0.3348, 0.0007, 0.5479], ["Si", 0.167, 0.1666, 0.5457], ["Si", 0.3327, 0.4994, 0.5468], ["Si", 0.4987, 0.8321, 0.5473], ["Si", 0.4988, 0.332, 0.5468], ["Si", 0.6673, 0.6673, 0.5473], ["Si", 0.835, 0.0017, 0.5467], ["Si", 0.6668, 0.168, 0.5473], ["Si", 0.8339, 0.5014, 0.5488], ["Si", 0.001, 0.8331, 0.5476], ["Si", 0.0001, 0.3336, 0.5462], ["C", 0.1667, 0.5, 0.5336], ["C", 0.3333, 0.8333, 0.5336], ["C", 0.1667, 1.0, 0.5336], ["C", 0.3333, 0.3333, 0.5336], ["C", 0.5, 0.6667, 0.5336], ["C", 0.5, 0.1667, 0.5336], ["C", 0.6667, 0.5, 0.5336], ["C", 0.8333, 0.8333, 0.5336], ["C", 0.6667, 1.0, 0.5336], ["C", 0.8333, 0.3333, 0.5336], ["C", 0.0, 0.6667, 0.5336], ["C", 0.0, 0.1667, 0.5336], ["Si", 0.1667, 0.5, 0.492], ["Si", 0.3333, 0.8333, 0.492], ["Si", 0.1667, 1.0, 0.492], ["Si", 0.3333, 0.3333, 0.492], ["Si", 0.5, 0.6667, 0.492], ["Si", 0.5, 0.1667, 0.492], ["Si", 0.6667, 0.5, 0.492], ["Si", 0.8333, 0.8333, 0.492], ["Si", 0.6667, 1.0, 0.492], ["Si", 0.8333, 0.3333, 0.492], ["Si", 0.0, 0.6667, 0.492], ["Si", 0.0, 0.1667, 0.492], ["C", 0.1667, 0.6667, 0.4781], ["C", 0.3333, 0.0, 0.4781], ["C", 0.1667, 0.1667, 0.4781], ["C", 0.3333, 0.5, 0.4781], ["C", 0.5, 0.8333, 0.4781], ["C", 0.5, 0.3333, 0.4781], ["C", 0.6667, 0.6667, 0.4781], ["C", 0.8333, 0.0, 0.4781], ["C", 0.6667, 0.1667, 0.4781], ["C", 0.8333, 0.5, 0.4781], ["C", 0.0, 0.8333, 0.4781], ["C", 0.0, 0.3333, 0.4781], ["Si", 0.1667, 0.6667, 0.4366], ["Si", 0.3333, 0.0, 0.4366], ["Si", 0.1667, 0.1667, 0.4366], ["Si", 0.3333, 0.5, 0.4366], ["Si", 0.5, 0.8333, 0.4366], ["Si", 0.5, 0.3333, 0.4366], ["Si", 0.6667, 0.6667, 0.4366], ["Si", 0.8333, 0.0, 0.4366], ["Si", 0.6667, 0.1667, 0.4366], ["Si", 0.8333, 0.5, 0.4366], ["Si", 0.0, 0.8333, 0.4366], ["Si", 0.0, 0.3333, 0.4366], ["C", 1.0, 0.5, 0.4229], ["C", 0.1667, 0.8333, 0.4229], ["C", 0.0, 0.0, 0.4229], ["C", 0.1667, 0.3333, 0.4229], ["C", 0.3333, 0.6667, 0.4229], ["C", 0.3333, 0.1667, 0.4229], ["C", 0.5, 0.5, 0.4229], ["C", 0.6667, 0.8333, 0.4229], ["C", 0.5, 1.0, 0.4229], ["C", 0.6667, 0.3333, 0.4229], ["C", 0.8333, 0.6667, 0.4229], ["C", 0.8333, 0.1667, 0.4229], ["Si", 1.0, 0.5, 0.3812], ["Si", 0.1667, 0.8333, 0.3812], ["Si", 0.0, 0.0, 0.3812], ["Si", 0.1667, 0.3333, 0.3812], ["Si", 0.3333, 0.6667, 0.3812], ["Si", 0.3333, 0.1667, 0.3812], ["Si", 0.5, 0.5, 0.3812], ["Si", 0.6667, 0.8333, 0.3812], ["Si", 0.5, 1.0, 0.3812], ["Si", 0.6667, 0.3333, 0.3812], ["Si", 0.8333, 0.6667, 0.3812], ["Si", 0.8333, 0.1667, 0.3812], ["C", 0.1667, 0.6667, 0.3673], ["C", 0.3333, 0.0, 0.3673], ["C", 0.1667, 0.1667, 0.3673], ["C", 0.3333, 0.5, 0.3673], ["C", 0.5, 0.8333, 0.3673], ["C", 0.5, 0.3333, 0.3673], ["C", 0.6667, 0.6667, 0.3673], ["C", 0.8333, 0.0, 0.3673], ["C", 0.6667, 0.1667, 0.3673], ["C", 0.8333, 0.5, 0.3673], ["C", 0.0, 0.8333, 0.3673], ["C", 0.0, 0.3333, 0.3673], ["H", 0.1667, 0.6667, 0.3438], ["H", 0.3333, 0.0, 0.3438], ["H", 0.1667, 0.1667, 0.3438], ["H", 0.3333, 0.5, 0.3438], ["H", 0.5, 0.8333, 0.3438], ["H", 0.5, 0.3333, 0.3438], ["H", 0.6667, 0.6667, 0.3438], ["H", 0.8333, 0.0, 0.3438], ["H", 0.6667, 0.1667, 0.3438], ["H", 0.8333, 0.5, 0.3438], ["H", 0.0, 0.8333, 0.3438], ["H", 0.0, 0.3333, 0.3438], ["Si", 0.0004, 0.5031, 0.0004], ["Si", 0.1647, 0.8346, 0.0021], ["Si", 0.9929, 0.9997, 0.9987], ["Si", 0.1672, 0.3346, 0.0026], ["Si", 0.3285, 0.6685, 0.0021], ["Si", 0.3291, 0.1545, 0.9969], ["Si", 0.4967, 0.5102, 0.9989], ["Si", 0.6674, 0.831, 0.0029], ["Si", 0.5023, 0.9987, 0.0016], ["Si", 0.6598, 0.3274, 0.9989], ["Si", 0.8267, 0.6597, 0.9988], ["Si", 0.8271, 0.1616, 0.0016], ["C", 0.1631, 0.6676, 0.0161], ["C", 0.3335, 0.9983, 0.015], ["C", 0.1659, 0.1639, 0.012], ["C", 0.3302, 0.5017, 0.0152], ["C", 0.4986, 0.8316, 0.0143], ["C", 0.4934, 0.3338, 0.0107], ["C", 0.6645, 0.6634, 0.015], ["C", 0.8312, 0.9987, 0.0155], ["C", 0.6651, 0.1669, 0.0151], ["C", 0.829, 0.4939, 0.0128], ["C", 0.9954, 0.8327, 0.0127], ["C", 0.9982, 0.3328, 0.0132], ["Si", 0.1659, 0.6667, 0.0564], ["Si", 0.3334, 0.0002, 0.0558], ["Si", 0.1672, 0.1657, 0.0547], ["Si", 0.3332, 0.5007, 0.056], ["Si", 0.4994, 0.8332, 0.0559], ["Si", 0.4981, 0.3335, 0.054], ["Si", 0.6664, 0.6653, 0.0557], ["Si", 0.8333, 0.9994, 0.0559], ["Si", 0.6666, 0.1671, 0.0558], ["Si", 0.832, 0.4982, 0.0548], ["Si", 0.9985, 0.8334, 0.0547], ["Si", 0.9993, 0.3335, 0.0552], ["C", 0.1667, 0.5, 0.0691], ["C", 0.3333, 0.8333, 0.0691], ["C", 0.1667, 1.0, 0.0691], ["C", 0.3333, 0.3333, 0.0691], ["C", 0.5, 0.6667, 0.0691], ["C", 0.5, 0.1667, 0.0691], ["C", 0.6667, 0.5, 0.0691], ["C", 0.8333, 0.8333, 0.0691], ["C", 0.6667, 1.0, 0.0691], ["C", 0.8333, 0.3333, 0.0691], ["C", 0.0, 0.6667, 0.0691], ["C", 0.0, 0.1667, 0.0691], ["Si", 0.1667, 0.5, 0.1108], ["Si", 0.3333, 0.8333, 0.1108], ["Si", 0.1667, 1.0, 0.1108], ["Si", 0.3333, 0.3333, 0.1108], ["Si", 0.5, 0.6667, 0.1108], ["Si", 0.5, 0.1667, 0.1108], ["Si", 0.6667, 0.5, 0.1108], ["Si", 0.8333, 0.8333, 0.1108], ["Si", 0.6667, 1.0, 0.1108], ["Si", 0.8333, 0.3333, 0.1108], ["Si", 0.0, 0.6667, 0.1108], ["Si", 0.0, 0.1667, 0.1108], ["C", 0.1667, 0.6667, 0.1246], ["C", 0.3333, 0.0, 0.1246], ["C", 0.1667, 0.1667, 0.1246], ["C", 0.3333, 0.5, 0.1246], ["C", 0.5, 0.8333, 0.1246], ["C", 0.5, 0.3333, 0.1246], ["C", 0.6667, 0.6667, 0.1246], ["C", 0.8333, 0.0, 0.1246], ["C", 0.6667, 0.1667, 0.1246], ["C", 0.8333, 0.5, 0.1246], ["C", 0.0, 0.8333, 0.1246], ["C", 0.0, 0.3333, 0.1246], ["Si", 0.1667, 0.6667, 0.1661], ["Si", 0.3333, 0.0, 0.1661], ["Si", 0.1667, 0.1667, 0.1661], ["Si", 0.3333, 0.5, 0.1661], ["Si", 0.5, 0.8333, 0.1661], ["Si", 0.5, 0.3333, 0.1661], ["Si", 0.6667, 0.6667, 0.1661], ["Si", 0.8333, 0.0, 0.1661], ["Si", 0.6667, 0.1667, 0.1661], ["Si", 0.8333, 0.5, 0.1661], ["Si", 0.0, 0.8333, 0.1661], ["Si", 0.0, 0.3333, 0.1661], ["C", 1.0, 0.5, 0.1799], ["C", 0.1667, 0.8333, 0.1799], ["C", 0.0, 0.0, 0.1799], ["C", 0.1667, 0.3333, 0.1799], ["C", 0.3333, 0.6667, 0.1799], ["C", 0.3333, 0.1667, 0.1799], ["C", 0.5, 0.5, 0.1799], ["C", 0.6667, 0.8333, 0.1799], ["C", 0.5, 1.0, 0.1799], ["C", 0.6667, 0.3333, 0.1799], ["C", 0.8333, 0.6667, 0.1799], ["C", 0.8333, 0.1667, 0.1799], ["Si", 1.0, 0.5, 0.2215], ["Si", 0.1667, 0.8333, 0.2215], ["Si", 0.0, 0.0, 0.2215], ["Si", 0.1667, 0.3333, 0.2215], ["Si", 0.3333, 0.6667, 0.2215], ["Si", 0.3333, 0.1667, 0.2215], ["Si", 0.5, 0.5, 0.2215], ["Si", 0.6667, 0.8333, 0.2215], ["Si", 0.5, 1.0, 0.2215], ["Si", 0.6667, 0.3333, 0.2215], ["Si", 0.8333, 0.6667, 0.2215], ["Si", 0.8333, 0.1667, 0.2215], ["C", 0.1667, 0.6667, 0.2354], ["C", 0.3333, 0.0, 0.2354], ["C", 0.1667, 0.1667, 0.2354], ["C", 0.3333, 0.5, 0.2354], ["C", 0.5, 0.8333, 0.2354], ["C", 0.5, 0.3333, 0.2354], ["C", 0.6667, 0.6667, 0.2354], ["C", 0.8333, 0.0, 0.2354], ["C", 0.6667, 0.1667, 0.2354], ["C", 0.8333, 0.5, 0.2354], ["C", 0.0, 0.8333, 0.2354], ["C", 0.0, 0.3333, 0.2354], ["H", 0.1667, 0.6667, 0.2589], ["H", 0.3333, 0.0, 0.2589], ["H", 0.1667, 0.1667, 0.2589], ["H", 0.3333, 0.5, 0.2589], ["H", 0.5, 0.8333, 0.2589], ["H", 0.5, 0.3333, 0.2589], ["H", 0.6667, 0.6667, 0.2589], ["H", 0.8333, 0.0, 0.2589], ["H", 0.6667, 0.1667, 0.2589], ["H", 0.8333, 0.5, 0.2589], ["H", 0.0, 0.8333, 0.2589], ["H", 0.0, 0.3333, 0.2589], ["N", 0.5446, 0.3696, 0.881], ["B", 0.7291, 0.3866, 0.8308], ["B", 0.6386, 0.258, 0.7168], ["N", 0.3133, 0.9126, 0.9172], ["B", 0.5194, 0.6239, 0.7357], ["B", 0.428, 0.6352, 0.8291], ["B", 0.2536, 0.9592, 0.8157], ["N", 0.7949, 0.4953, 0.8137], ["N", 0.5951, 0.5559, 0.7213], ["N", 0.5985, 0.9282, 0.6849], ["B", 0.4332, 0.9045, 0.8309], ["N", 0.6112, 0.0022, 0.7385], ["O", 0.1545, 0.7331, 0.7744], ["N", 0.2754, 0.1455, 0.6396], ["B", 0.8035, 0.7331, 0.7643], ["B", 0.5788, 0.5143, 0.8797], ["O", 0.536, 0.993, 0.6381], ["N", 0.8921, 0.4319, 0.6876], ["N", 0.3706, 0.7156, 0.8957], ["N", 0.2732, 0.3278, 0.7883], ["B", 0.616, 0.8164, 0.6986], ["O", 0.8181, 0.1424, 0.9663], ["B", 0.3287, 0.6141, 0.7625], ["N", 0.2831, 0.112, 0.7442], ["B", 0.2756, 0.9497, 0.947], ["B", 0.3464, 0.0864, 0.717], ["B", 0.3611, 0.9851, 0.8865], ["B", 0.476, 0.6662, 0.9002], ["B", 0.4166, 0.5342, 0.6542], ["N", 0.7001, 0.7616, 0.6855], ["N", 0.9429, 0.4799, 0.7725], ["N", 0.8048, 0.6341, 0.9628], ["N", 0.67, 0.8549, 0.6388], ["O", 0.3079, 0.1041, 0.8215], ["B", 0.2286, 0.142, 0.8395], ["N", 0.6463, 0.2572, 0.8459], ["B", 0.5493, 0.3966, 0.6515], ["N", 0.2064, 0.8845, 0.643], ["N", 0.3537, 0.8968, 0.8626], ["B", 0.8762, 0.1521, 0.8028], ["N", 0.5433, 0.7591, 0.7256], ["N", 0.941, 0.1635, 0.8728], ["B", 0.9006, 0.1052, 0.948], ["O", 0.7455, 0.8512, 0.8768], ["B", 0.0464, 0.8996, 0.8435], ["N", 0.6976, 0.1886, 0.6986], ["B", 0.41, 0.256, 0.8923], ["N", 0.2314, 0.7177, 0.6789], ["B", 0.3976, 0.4119, 0.7688], ["N", 0.7841, 0.0273, 0.7796], ["O", 0.6677, 0.8216, 0.9676], ["B", 0.9081, 0.9301, 0.7242], ["N", 0.3493, 0.9118, 0.8048], ["N", 0.4936, 0.1725, 0.7263], ["B", 0.8208, 0.4953, 0.7043], ["O", 0.7954, 0.2116, 0.8159], ["N", 0.4755, 0.5612, 0.9621], ["B", 0.7407, 0.0809, 0.7557], ["B", 0.7304, 0.7797, 0.6552], ["B", 0.8817, 0.6712, 0.6645], ["N", 0.0694, 0.0896, 0.6747], ["O", 0.1824, 0.5311, 0.7632], ["N", 0.977, 0.023, 0.9618], ["O", 0.0388, 0.5487, 0.9651], ["N", 0.001, 0.2319, 0.9281], ["B", 0.7943, 0.7586, 0.8682], ["B", 0.0226, 0.3117, 0.6506], ["O", 0.5164, 0.0225, 0.9655], ["N", 0.1827, 0.823, 0.964], ["B", 0.9592, 0.1187, 0.6876], ["O", 0.4073, 0.5113, 0.6843], ["N", 0.7638, 0.5818, 0.7654], ["B", 0.554, 0.2512, 0.8688], ["N", 0.8172, 0.7205, 0.6424], ["B", 0.146, 0.7522, 0.6605], ["B", 0.3026, 0.812, 0.7813], ["B", 0.8344, 0.5196, 0.7842], ["O", 0.6162, 0.2803, 0.9637], ["B", 0.0917, 0.5876, 0.7698], ["B", 0.3318, 0.487, 0.9505], ["B", 0.7239, 0.871, 0.9061], ["B", 0.8289, 0.9418, 0.7961], ["N", 0.4154, 0.5466, 0.7572], ["N", 0.2673, 0.036, 0.6894], ["B", 0.1275, 0.2678, 0.7784], ["N", 0.008, 0.4335, 0.64], ["N", 0.4343, 0.5213, 0.8229], ["B", 0.2996, 0.6709, 0.6635], ["B", 0.1318, 0.3421, 0.9353], ["B", 0.6318, 0.0386, 0.7069], ["B", 0.5142, 0.8484, 0.7451], ["B", 0.4319, 0.2252, 0.7484], ["B", 0.8407, 0.2783, 0.6885], ["O", 0.7171, 0.6148, 0.8741], ["B", 0.8819, 0.7222, 0.9418], ["O", 0.1997, 0.3699, 0.9662], ["O", 0.6294, 0.3436, 0.6381], ["N", 0.0802, 0.176, 0.7522], ["O", 0.2959, 0.6722, 0.966], ["N", 0.8841, 0.0476, 0.7144], ["B", 0.7429, 0.6856, 0.708], ["N", 0.5001, 0.3665, 0.76], ["N", 0.0118, 0.2872, 0.7911], ["B", 0.3219, 0.378, 0.818], ["N", 0.4301, 0.1364, 0.8851], ["O", 0.5843, 0.0046, 0.8323], ["N", 0.2604, 0.4562, 0.9225], ["N", 0.4108, 0.7468, 0.8383], ["N", 0.9514, 0.8285, 0.9224], ["B", 0.9689, 0.5029, 0.6623], ["B", 0.167, 0.6787, 0.9623], ["N", 0.7144, 0.4059, 0.7253], ["N", 0.9963, 0.6455, 0.6535], ["B", 0.3345, 0.4176, 0.9009], ["N", 0.8686, 0.2306, 0.7469], ["B", 0.3404, 0.8054, 0.9113], ["B", 0.9473, 0.1562, 0.7389], ["N", 0.9008, 0.0407, 0.821], ["B", 0.3661, 0.7706, 0.8659], ["B", 0.142, 0.0889, 0.7422], ["N", 0.3471, 0.1048, 0.9586], ["B", 0.2671, 0.0237, 0.6573], ["O", 0.3004, 0.2744, 0.9018], ["O", 0.8344, 0.82, 0.7891], ["B", 0.9195, 0.0864, 0.8492], ["O", 0.534, 0.382, 0.6811], ["B", 0.9403, 0.9391, 0.9355], ["N", 0.8082, 0.7884, 0.7352], ["B", 0.604, 0.9307, 0.6537], ["B", 0.5826, 0.7085, 0.9496], ["N", 0.4586, 0.5362, 0.8878], ["B", 0.1268, 0.024, 0.6951], ["N", 0.8338, 0.6308, 0.694], ["N", 0.9376, 0.2308, 0.6753], ["O", 0.119, 0.0357, 0.8563], ["O", 0.259, 0.2811, 0.8411], ["B", 0.9324, 0.141, 0.9024], ["B", 0.9401, 0.3389, 0.7706], ["B", 0.1596, 0.1734, 0.6502], ["N", 0.0556, 0.9658, 0.7224], ["N", 0.397, 0.7711, 0.7654], ["N", 0.4919, 0.4797, 0.6372], ["N", 0.5957, 0.7523, 0.9196], ["B", 0.5066, 0.4761, 0.696], ["O", 0.915, 0.7985, 0.8526], ["N", 0.358, 0.6225, 0.642], ["B", 0.5004, 0.1429, 0.9596], ["B", 0.6706, 0.1473, 0.8313], ["B", 0.6446, 0.4719, 0.7441], ["N", 0.8375, 0.0024, 0.9196], ["N", 0.1279, 0.2796, 0.6371], ["O", 0.1101, 0.8642, 0.8215]]}, "definitions": "The barrier for holes is the channel's valence edge less the insulator's, and that for electrons is the insulator's conduction edge less the channel's. By our own rule, the glass's valence edge passes over one filled level for every 20 anions, which in oxides usually puts it 0.2 to 0.7 eV under the highest, and with nitrogen can put it further. Its conduction edge passes over up to as many empty levels that are spread over fewer than ten atoms.", "run_times": ["r²SCAN and HSE06 on the channel's crystal (8 atoms): 8 s on 16 vCPUs (Intel Xeon).", "melt, quench and vibrations of the glass with PET-MAD, 6 runs (150 atoms): 3,141 to 7,347 s each on 4 vCPUs (AMD EPYC).", "r²SCAN relaxation of the glass in the DFT code, 6 runs (150 atoms): 185 to 853 s each on 16 vCPUs (AMD EPYC, Intel Xeon).", "levels of the glass in the DFT code, once with HSE06 and twice with dielectric-dependent PBE0, 6 runs (150 atoms): 237 to 1,122 s each on 16 vCPUs (AMD EPYC, Intel Xeon).", "melt and quench of the insulator on the channel with PET-MAD, 10 runs (320 atoms): 1,036 to 2,466 s each on 16 vCPUs (AMD EPYC).", "r²SCAN relaxation of the stack in the DFT code, 10 runs (416 atoms): 170 to 564 s each on 16 vCPUs (AMD EPYC, Intel Xeon)."]}